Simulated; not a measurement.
{"subject": "Segregation of Si to the coincidence interface of Ir(111) with Si-terminated 3C-SiC(111)", "series": ["Guests at the coincidence interface of Ir(111) with Si-terminated 3C-SiC(111), in which the guest changes", "Si at the interfaces of Ir (fcc), in which the other material or the faces that meet changes"], "method": "Plane-wave PAW r²SCAN, at a cutoff of 570 eV, with no spin–orbit coupling, zero-point energy or entropy. The periodic cell has 144 sites and one guest for every 0.77 nm² of the interface, 9.4 Å from its images. Its size is fixed, and its second interface, whose atoms are held, is 13.2 Å away across the Ir. The learned potential PET-MAD proposed forms at the interface from 49 starts. r²SCAN relaxed 5 of those forms, mostly the likeliest to be lowest. The perfect crystal, in a cell of 108 sites, was searched likewise. The starts had the guest both on sites and in holes, and an atom that it replaces goes to the perfect crystal. A guest beside a vacancy wasn't tried, and a large one may lie lower there. Nor was it tried on the sites of the SiC or inside that, where it may lie lower. Relaxations ran to 0.015 eV/Å, looser than the program's default, on 6 k-points with a Gaussian smearing of 0.25 eV. Each energy is a single point on 31 k-points, at a smearing of 0.15 eV, with a search for lower electronic states, extrapolated to no smearing. In those the program solves a few k-points and interpolates to the rest, which isn't its default, and the search's trials take a coarser mesh. The other cells' meshes are about as dense. The other methods are such single points on r²SCAN's lowest structures, scaled to their own volume of Ir: PBEsol (390 eV, lengths × 0.9959) and RPBE (390 eV, lengths × 1.011). Neighbours are an element's atoms up to 1.25 times as far as its nearest. A segregation energy is a form's energy less that of the guest's lowest form in the perfect crystal, so a negative one means that the interface binds it. Whether the guest would dissolve or precipitate isn't tested.", "known_errors": "In our tests on 6 cases at interfaces, twice the area moved the lowest segregation energy by 0.04 eV on average (8% of the mean size, and at most 0.11 eV), and the change in the work of separation by 0.07 eV on average (8% of the mean size, and at most 0.18 eV). Harder searches on other potentials found a form over 0.05 eV lower, in the bulk or at the interface, in none of 20 random cases, and on the faces in 4 of 20. None of those tests had a compound wire or SiO2. ", "lab_check": "Too few measurements could be compared to pass or fail our segregation energies at interfaces. Against the only one, a loosely measured enthalpy at Al's interface with Al₂O₃, r²SCAN bound the guest too weakly, by 57% of the measured size.", "clean_interface": {"method": "r²SCAN", "surface_cells_of_wire_and_partner": [4, 3], "angle_between_their_shortest_lattice_vectors_deg": 30.0, "wire_strain_percent": 0, "partner_principal_strains_percent": [1.9, 1.9], "wire_thickness_A": 13.2, "partner_thickness_A": 10.3, "wire_atoms_in_a_full_layer": 12, "wire_atoms_added_at_the_interface": 0, "wires_outer_layers": [{"atoms": 12, "spacing_from_the_partners_first_layer_A": 2.29}], "pairs_across_the_interface": {"Ir-C": {"shortest_A": 2.82}, "Ir-Si": {"shortest_A": 2.41, "within_3.02_A": {"pairs_per_nm2": 23.4, "mean_A": 2.69}}}, "work_of_separation_J_m2": 4.42, "work_of_parting_one_layer_within_the_wire_J_m2": 4.22, "found_by": "learned potentials' searches over translations and the number of the wire's atoms, with the lowest forms relaxed in r²SCAN. The orientation and termination were chosen, and the interface was kept sharp."}, "in_the_perfect_crystal": [{"form": "in place of Ir", "r²SCAN": {"site_without_the_guest": {"neighbours": "12 Ir at a mean 2.72 Å", "Voronoi_volume_A3": 14.2}, "guest_to_neighbours_A": {"Ir": [2.7, 2.7, 2.7, 2.7, 2.7, 2.7, 2.7, 2.7, 2.7, 2.7, 2.7, 2.7]}, "guest_Voronoi_volume_A3": 13.9, "largest_move_of_the_host_A": 0.02, "guest_Bader_charge_e": 1.0, "guest_Hirshfeld_moment_muB": 0.0}, "PBEsol": {"guest_Hirshfeld_moment_muB": 0.0}, "RPBE": {"guest_Hirshfeld_moment_muB": 0.0}}], "at_the_interface": [{"form": "in place of Ir, 1.1 Å from the plane (the roomiest site)", "such_places_per_nm2": 3.91, "r²SCAN": {"site_without_the_guest": {"neighbours": "9 Ir at a mean 2.71 Å, 1 C at a mean 2.82 Å and 3 Si at a mean 2.97 Å", "Voronoi_volume_A3": 14.8}, "guest_to_neighbours_A": {"Ir": [2.49, 2.5, 2.5, 2.55, 2.55, 2.55, 2.85, 2.85, 2.85], "C": [3.13], "Si": [3.18, 3.19, 3.19]}, "guest_Voronoi_volume_A3": 14.4, "largest_move_of_the_host_A": 0.19, "guest_Bader_charge_e": 1.18, "guest_Hirshfeld_moment_muB": 0.0, "segregation_energy_eV": -0.68}, "PBEsol": {"guest_Hirshfeld_moment_muB": 0.0}, "RPBE": {"guest_Hirshfeld_moment_muB": 0.0}}, {"form": "in place of Ir, 3.4 Å from the plane (the tightest site)", "such_places_per_nm2": 11.72, "r²SCAN": {"site_without_the_guest": {"neighbours": "12 Ir at a mean 2.71 Å", "Voronoi_volume_A3": 14.2}, "guest_to_neighbours_A": {"Ir": [2.56, 2.62, 2.67, 2.68, 2.7, 2.71, 2.71, 2.72, 2.72, 2.73, 2.74, 2.77]}, "guest_Voronoi_volume_A3": 13.8, "largest_move_of_the_host_A": 0.09, "guest_Bader_charge_e": 1.05, "guest_Hirshfeld_moment_muB": 0.0, "segregation_energy_eV": -0.08}}, {"form": "in place of Ir, 1.1 Å from the plane", "such_places_per_nm2": 11.72, "r²SCAN": {"site_without_the_guest": {"neighbours": "1 Si at a mean 2.41 Å and 9 Ir at a mean 2.72 Å", "Voronoi_volume_A3": 14.8}, "guest_off_that_site_A": 0.33, "guest_to_neighbours_A": {"Ir": [2.42, 2.48, 2.52, 2.53, 2.57, 2.61, 2.71, 2.85, 2.9], "Si": [2.9, 3.42, 3.44]}, "guest_Voronoi_volume_A3": 14.3, "largest_move_of_the_host_A": 0.64, "guest_Bader_charge_e": 1.18, "guest_Hirshfeld_moment_muB": 0.0, "segregation_energy_eV": -0.08}}, {"form": "in place of Ir, 3.4 Å from the plane", "such_places_per_nm2": 3.91, "r²SCAN": {"site_without_the_guest": {"neighbours": "12 Ir at a mean 2.72 Å", "Voronoi_volume_A3": 14.2}, "guest_to_neighbours_A": {"Ir": [2.63, 2.63, 2.63, 2.68, 2.68, 2.68, 2.71, 2.71, 2.71, 2.77, 2.78, 2.78]}, "guest_Voronoi_volume_A3": 13.9, "largest_move_of_the_host_A": 0.04, "guest_Bader_charge_e": 0.98, "guest_Hirshfeld_moment_muB": 0.0, "segregation_energy_eV": 0.04}}], "lowest_form": {"segregation_energy_eV": {"r²SCAN": -0.68, "PBEsol": -0.48, "RPBE": -0.62}, "agreement": "The methods agree on the sign. In r²SCAN, PBEsol and RPBE the interface binds the guest. They span 0.20 eV, or 29% of the largest."}, "cohesion": {"method": "The cell is parted between its two materials by 13 Å of vacuum, with a dipole correction, and relaxed. The change in the work of separation is the guest's energy on the faces less that in its lowest form at the interface (Rice and Wang's measure), so a positive one strengthens it and a negative one embrittles it. This is ideal brittle parting, with no plasticity, and it matters only as far as the guest gathers there. r²SCAN relaxed 5 of the potential's forms on the faces. The two materials stay joined at the cell's second interface.", "lab_check": "This sort missed its lab check, of the sign of a guest's effect on adhesion. With the guest in the lowest form that counted on either face, r²SCAN (in some cases r²SCAN+rVV10) had the right sign in 12 of 13 cases where it lowers a measured adhesion, and in 6 of 11 where it raises one (3 of 11 before we found values on oxides' faces unsound, and stopped counting them). With the guest kept on the wire's face those were 9 of 13 and 9 of 11. Most of the measurements are loose, and a bare face can be far more reactive than a real one.", "doubts": ["Some of these results are doubtful; see the notes after them."], "with_the_guest_on_the_face_of_the_wire": {"form": "added, 1.7 Å beyond the outermost plane of the face of Ir", "r²SCAN": {"guest_to_neighbours_A": {"Ir": [2.34, 2.34, 2.34]}, "largest_move_of_the_host_A": 0.12, "guest_Bader_charge_e": 1.13, "guest_Hirshfeld_moment_muB": 0.0, "change_in_work_function_eV": -0.24, "segregation_energy_eV": -0.99}, "PBEsol": {"guest_Hirshfeld_moment_muB": 0.0}, "RPBE": {"guest_Hirshfeld_moment_muB": 0.0}, "change_in_work_of_separation_eV_per_guest": {"r²SCAN": -0.31, "PBEsol": -0.39, "RPBE": -0.29}}, "with_the_guest_on_the_face_of_the_other_material": {"form": "added, 1.6 Å beyond the outermost plane of the face of SiC", "r²SCAN": {"guest_to_neighbours_A": {"C": [2.29], "Si": [2.39, 2.39, 2.39]}, "largest_move_of_the_host_A": 0.14, "guest_Bader_charge_e": 0.19, "guest_Hirshfeld_moment_muB": 0.11, "change_in_work_function_eV": -0.84}, "PBEsol": {"guest_Hirshfeld_moment_muB": 0.01}, "RPBE": {"guest_Hirshfeld_moment_muB": 0.07}}, "notes_on_the_results": {"doubts": ["In r²SCAN, PBEsol and RPBE, on the faces, the cell without the guest is magnetic, and the guest can change its moments.", "The clean Ir parts more easily within itself, so this isn't where the joint would break, and its own atoms may also gain by staying on the other face."]}}, "structure": {"about": "The lowest form at the interface, relaxed in r²SCAN, in Å, from the guest outwards. The interface is normal to z.", "cell": [[8.156, 4.709, 0.0], [-8.156, 4.709, 0.0], [0.0, 0.0, 23.485]], "atoms": "Si 0.00 0.00 0.00; Ir 2.48 -0.02 0.27; Ir -1.26 -2.14 0.27; Ir -1.23 2.16 0.27; Ir 1.35 0.80 -2.00; Ir 0.01 -1.57 -2.00; Ir -1.37 0.78 -2.00; Ir 1.42 2.46 0.24; Ir 1.42 -2.46 0.24; Ir -2.84 0.00 0.24; C 0.00 0.00 3.13; Si 1.87 0.00 2.58; Si -0.94 -1.62 2.58; Si -0.93 1.62 2.58; Ir 2.72 -1.56 -1.97; Ir -2.71 -1.57 -1.97; Ir -0.01 3.14 -1.97; Si 1.77 3.08 2.55; Si 1.78 -3.07 2.55; Si -3.55 0.00 2.55; Ir 0.01 1.58 -4.20; Ir 1.36 -0.79 -4.20; Ir -1.37 -0.78 -4.20; C 2.72 1.57 3.25; C 0.00 -3.14 3.25; C -2.72 1.57 3.25; C 2.72 -1.57 3.26; C 0.00 3.14 3.26; C -2.72 -1.57 3.26; Ir 4.06 0.77 -1.94; Ir -1.37 -3.90 -1.94; Ir -2.70 3.14 -1.94; Ir -4.10 0.80 -1.98; Ir 4.11 -2.28 0.25; Ir 4.12 2.29 0.25; Si 0.00 0.00 5.06; Ir 0.00 -3.16 -4.19; Ir 2.73 1.58 -4.19; Ir -2.73 1.58 -4.19; Si 4.49 -1.64 2.55; Si 4.49 1.64 2.54; Ir 5.44 0.00 0.24; Ir -5.44 0.00 0.21; Ir 4.07 -0.77 -4.19; Ir -2.71 -3.14 -4.19; Ir -1.37 3.92 -4.19; Ir 2.72 -3.13 -4.20; Ir -4.08 -0.78 -4.20; Ir 1.35 3.92 -4.20; Ir -5.41 -1.56 -1.98; C 0.90 1.56 5.71; C 0.90 -1.57 5.71; C -1.81 0.00 5.71; Si 2.72 1.57 5.11; Si 0.00 -3.14 5.11; Si -2.72 1.57 5.11; Si 2.72 -1.57 5.12; Si 0.00 3.14 5.12; Si -2.72 -1.57 5.11; C 5.44 0.00 3.06; C -5.44 0.00 3.08; Ir 0.00 0.00 -6.38; C 3.63 0.00 5.70; C -1.82 -3.15 5.70; C -1.82 3.15 5.70; Ir 1.35 2.35 -6.42; Ir 2.72 0.00 -6.42; Ir 1.36 -2.35 -6.42; Ir -1.37 -2.36 -6.42; Ir -2.72 0.00 -6.42; Ir -1.36 2.36 -6.42; Ir -6.81 0.76 -1.98; Si 5.44 0.00 5.05; Si -5.44 0.00 5.05; C -4.54 1.56 5.71; C -4.54 -1.56 5.71; Si 7.33 0.00 2.54; Si 0.90 -1.57 7.60; Si 0.90 1.57 7.60; Si -1.81 0.00 7.60; Ir 0.00 -4.71 -6.41; Ir 4.07 2.36 -6.41; Ir -4.08 2.35 -6.41; Ir 8.07 0.00 0.25; Ir 5.43 0.00 -6.38; Ir -5.44 0.00 -6.39; C 1.81 -0.01 8.21; C -0.90 1.57 8.21; C -0.91 -1.56 8.21; Si 3.63 0.00 7.59; Si -1.82 -3.15 7.59; Si -1.82 3.14 7.59; Ir -1.35 0.78 -8.61; Ir -0.01 -1.56 -8.61; Ir 1.35 0.77 -8.61; C 1.82 -3.14 8.21; C 1.81 3.15 8.21; C -3.63 -0.01 8.21; Si -4.54 1.56 7.60; Si -4.54 -1.56 7.60; Ir 2.72 -1.57 -8.67; Ir 0.00 3.14 -8.67; Ir -2.72 -1.57 -8.67; C -7.24 0.00 5.71; C 4.52 -1.56 8.21; C 4.54 1.57 8.21; Ir 4.09 0.78 -8.61; Ir -4.09 0.78 -8.61; Si 1.82 0.01 10.10; Si -0.92 1.57 10.10; Si -0.90 -1.58 10.10; Ir 5.43 -1.56 -8.61; Ir -5.44 -1.56 -8.61; Si -7.24 0.00 7.60; Si 1.82 3.13 10.10; Si 1.80 -3.14 10.10; Si -3.62 0.01 10.10; C 0.00 0.00 10.74; Ir 1.38 -0.78 -10.82; Ir -0.01 1.58 -10.82; Ir -1.37 -0.80 -10.82; C 7.24 -0.01 8.21; Ir -6.79 0.78 -8.61; Ir 6.79 0.77 -8.61; C 2.72 1.57 10.62; C 0.00 -3.14 10.62; C -2.72 1.57 10.62; C 2.72 -1.57 10.71; C 0.00 3.14 10.71; C -2.72 -1.57 10.71; Si 4.52 1.57 10.10; Si 4.54 -1.58 10.10; Ir 2.72 1.57 -10.78; Ir 0.00 -3.14 -10.78; Ir -2.72 1.57 -10.78; Ir 2.70 -3.12 -10.82; Ir 1.35 3.91 -10.82; Ir -4.06 -0.78 -10.82; Ir 4.07 -0.80 -10.82; Ir -1.34 3.93 -10.82; Ir -2.73 -3.12 -10.82; C 5.44 0.00 10.74; C -5.44 0.00 10.74; Si 7.25 0.01 10.10"}, "run_times": ["relaxations with the learned potential PET-MAD, which propose the guest's sites, 3 runs (108 to 144 atoms): 82 to 194 s each on 16 vCPUs (AMD EPYC, Intel Xeon).", "r²SCAN relaxation, 12 runs (108 to 145 atoms): 135 to 576 s each on 8 vCPUs (AMD EPYC, Intel Xeon).", "r²SCAN single point, with a search for lower electronic states, in the DFT code, 6 runs (108 to 144 atoms): 302 to 1,116 s each on 16 vCPUs (AMD EPYC, Intel Xeon).", "PBEsol stresses of the perfect crystal, for its lattice, in the DFT code (1 atoms): 5 s on 16 vCPUs (AMD EPYC).", "PBEsol single point, with a search for lower electronic states, in the DFT code, 5 runs (108 to 145 atoms): 79 to 3,103 s each on 16 vCPUs (AMD EPYC, Intel Xeon).", "PBEsol single point, with a search for lower electronic states, in the DFT code, 3 runs (108 to 144 atoms): 19 to 70 s each on one H200.", "RPBE stresses of the perfect crystal, for its lattice, in the DFT code (1 atoms): 5 s on 16 vCPUs (AMD EPYC).", "RPBE single point, with a search for lower electronic states, in the DFT code, 5 runs (108 to 145 atoms): 95 to 1,667 s each on 16 vCPUs (AMD EPYC, Intel Xeon).", "RPBE single point, with a search for lower electronic states, in the DFT code, 3 runs (108 to 144 atoms): 21 to 59 s each on one H200.", "r²SCAN single point, with a search for lower electronic states, in the DFT code, 2 runs (144 atoms): 50 to 105 s each on one H200.", "r²SCAN relaxation, 7 runs (144 to 145 atoms): 651 to 4,112 s each on 16 vCPUs (AMD EPYC, Intel Xeon).", "r²SCAN single point, with a search for lower electronic states, in the DFT code, 3 runs (144 to 145 atoms): 109 to 117 s each on one H100.", "r²SCAN single point, with a search for lower electronic states, in the DFT code (145 atoms): 1,468 s on 32 vCPUs (AMD EPYC)."]}